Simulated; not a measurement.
{"property": "capture of carriers at a defect's level", "host": "monoclinic HfO₂", "formula": "HfO2", "space_group": "P2_1/c", "defect": "In on a site of Hf next to a vacancy of O", "symbol": "In_Hf–v_O", "level": "(+2/+1)", "lies_on": "site 2 of O's 2 kinds (3 Hf at a mean 2.08 Å in the crystal)", "series": ["Capture at the levels of In_Hf–v_O in monoclinic HfO₂", "Capture at the (+2/+1) level of In_Hf in monoclinic HfO₂, alone and with a neighbouring defect", "Capture at the (+2/+1) level of v_O in monoclinic HfO₂, alone and with a neighbouring defect"], "method": "Every value is calculated by DFT, and not measured, in our plane-wave PAW DFT code. Each is under its method's name: the screened hybrid HSE06; DD-r²SCAN, which is r²SCAN with a share of 1/ε∞ = 0.22 of unscreened exact exchange; the middle-range hybrid HISS; or plain r²SCAN, whose gap is too narrow. The cell has 144 sites, on r²SCAN's lattice, with one mean-value k-point and smooth cutoffs centred on 510 eV (HSE06 and HISS) and 540 eV (DD-r²SCAN and r²SCAN). Each charge's start came from a search of many sites, shapes and spins in r²SCAN and HSE06, on an earlier build. HSE06 relaxed those starts. To find two states that a downhill path joins, one charge's structure is then given the other charge and relaxed. Each method relaxed both states at those spins, and followed each along the line through the minima, with closed shells kept unpolarised. Lower electronic states were searched for at both minima's structures, and not at the other points. The points take a looser SCF tolerance than the default, which moved a test's energy by under 0.2 meV. Where the carrier leaves its orbital on the defect, the difference of the two curves is extended as a straight line. Levels have Kumagai and Oba's correction (Phys. Rev. B 89, 195205), and count from that method's own band edges. The ions beyond the cell are added, as a second vibration that a point charge displaces, to the relaxation energies, Huang–Rhys factors, light, barriers and cross-sections. Cross-sections follow Alkauskas, Yan and Van de Walle (Phys. Rev. B 90, 075202), on each method's anharmonic curves. All take HSE06's electron–phonon coupling with the bands within 26 meV of the edge, uncorrected for the cell's charge, and a point charge's Sommerfeld factor at HSE06's harmonic mean mass. That analysis is by our own code. There is no spin–orbit coupling, dispersion term, vibrational entropy or narrowing of the gap by vibrations.", "lab_check": {"result": "This kind missed most of the marks that were set before it was compared with measurements. Only its levels passed. The figures are HSE06's, mostly for Si, Ge and GaN, and no gate oxide or silicon nitride was checked.", "levels": "Passed in HSE06 and DD-r²SCAN, and missed in the other two. 55 of 57 were found, and missed by 0.13 eV on average (10% of the gap), and by up to 0.67. DD-r²SCAN's missed by 0.13, HISS's by 0.18 and r²SCAN's by 0.28. Differences within a host missed by 0.14 eV, which is 90% of their mean size, though those over 0.2 eV had the right sign in 93% of pairs. The only three in oxides (Ga₂O₃ and ZnO) were all about 0.4 eV too shallow (34 to 71% of their depth). HSE06's gaps of GaN and AlN are 8% too narrow, and the other hybrids' 5 to 16% too wide. Oxides' gaps may be further off.", "relaxation_energies": "Missed. 20 were too large by 0.17 eV on average (53% of the measured mean), as an offset and not a factor, and the other hybrids' were larger still. In GaN about 0.07 eV of that comes from how the measured ones are defined. Changes within a host were good to 28%, and those over 0.1 eV had the right sign in 96% of pairs. Ten phonon energies were 37% too low, largely as they leave out the ions beyond the cell.", "light": "Missed. All 16 energies were too low, by 0.45 eV on average (17%; DD-r²SCAN's missed by 12% and HISS's by 11%) and by up to 1.3 in ZnO, though changes over 0.2 eV within a host all had the right sign. Ten widths in GaN were within 11% on average, but their order was unreliable.", "cross_sections": "Missed badly. 30 of 44 got a value. The 16 that release under three times their relaxation energy were off by a median factor of 10, and by up to 10⁵. The other 14 were off by a median factor of about 6,000, and by up to 10¹⁰ or more, nearly all too low, as were all 7 at attractive centres.", "barriers": "Missed. The cross-sections' own had a value for only 11, which missed by 0.02 eV on average, or as much as their size. Of the 16 classical barriers on the curves, 8 were under 0.1 eV, and the rest were 0.12 to 2.3 eV. So a high barrier or a small cross-section here doesn't show that the real capture is slow."}, "known_error": "A random sample, of 69 levels of 25 defects, was repeated in HSE06 in a cell about twice as large, at one k-point. In gaps over 2 eV the levels moved by 0.3% of the gap on average, the relaxation energies by 1.5% of their mean and the barriers by 5% of theirs. In narrower gaps those were 1.3%, 7% and 27%, the last mostly in a few cases. Cross-sections typically moved under twofold, but at worst by over 10⁵ (in Ge). By the later, fuller set of those repeats, about one in nine distances between the minima, and one in seven Huang–Rhys factors, moved by 10% or more. Searching 26 crossings in all coordinates changed their barriers by about 20% of their mean, and lowered 5 by over 0.1 eV. In a small cell, VASP's HSE06 repeated 172 sums of the two relaxation energies to 0.3% of their mean in the wider gaps, and to 0.5% in the narrower. In one more it ended in another electronic state, and was 55% higher. A barrier that rests on an extended curve is rough. Searching 61 defects again, with three times the random moves, found a lower state at 7 of their 183 stable charges (4%).", "definitions": "Q is the mass-weighted distance along the straight line from the higher charge's minimum (x = 0) to the lower's (x = 1). A charge's relaxation energy is its energy at the other's structure above its own minimum. Its phonon energy is from the cell's curvature along Q about that minimum, and its Huang–Rhys factor counts the phonons in its relaxation. A barrier on the curves is the least classical energy at which the two states meet, with the carrier at its band's edge. Tunnelling or a crossing off the line can make a real activation energy far lower, and a repulsive centre's field adds to it. Marcus's is (released − λ)²/4λ, for the mean relaxation energy λ, where the two are within twofold. A capture is inverted if it releases more than the final charge's relaxation energy. Light's energies are vertical ones, between the level and that band's edge. They're given where they lie in the gap and both charges keep the carrier on the defect, and don't show that it glows. A width is at half height, for a Gaussian. It takes one vibration along the line for all those in the cell, and so is narrower than they would give wherever soft and stiff ones both take part. A cross-section is for direct capture by many phonons alone, into one final structure, and is the coefficient over √(3kT/m), with the density-of-states mass. It leaves out capture through excited or hydrogen-like states, other vibrations, Auger capture and light, so a real one can be far larger. The carrier is taken to be in its band, though many oxides trap holes by themselves. A host's atom between the sites, with an empty site beside it, has sometimes just swung aside by about 1 Å, with its bonds whole. A small v is a vacancy.", "notes_with_values_in_HSE06_unless_they_name_another_method": ["In this host HSE06 traps a hole with no defect, about 0.11 eV from its band's edge. So a defect binds one only by as much as its level is deeper than that.", "Some of these results are doubtful; see the notes after them."], "band_gap_eV": {"HSE06": 5.72, "DD-r²SCAN": 6.58, "HISS": 6.58, "r²SCAN": 4.59}, "level_above_valence_band_eV": {"HSE06": 0.23, "DD-r²SCAN": 0.7, "HISS": 0.73}, "distance_between_the_minima_u½Å": {"HSE06": 3.19, "DD-r²SCAN": 3.33, "HISS": 3.44}, "longest_move_of_an_atom_Å": {"HSE06": 0.26, "DD-r²SCAN": 0.24, "HISS": 0.23}, "part_of_each_relaxation_energy_from_ions_beyond_the_cell_eV": 0.28, "states": [{"charge": 2, "net_spin_μB": 1, "structure_in_HSE06": "One In lies on a 7-fold site of Hf, with 6 O at 2.09 to 2.22 Å. A 3-fold site of O is empty, 2.22 Å from the In.", "relaxation_is_a_rough_one_from_an_extended_curve_in": "HSE06, DD-r²SCAN and HISS", "relaxation_energy_eV": {"HSE06": 1.13, "DD-r²SCAN": 1.18, "HISS": 1.38}, "phonon_energy_meV": {"HSE06": 27, "DD-r²SCAN": 27, "HISS": 28}, "Huang_Rhys_factor": {"HSE06": 35.0, "DD-r²SCAN": 36.0, "HISS": 43.0}}, {"charge": 1, "net_spin_μB": 0, "structure_in_HSE06": "One In lies on a 7-fold site of Hf, with 6 O at 2.09 to 2.25 Å. A 3-fold site of O is empty, 2.20 Å from the In.", "relaxation_energy_eV": {"HSE06": 1.36, "DD-r²SCAN": 1.44, "HISS": 1.52}, "phonon_energy_meV": {"HSE06": 30, "DD-r²SCAN": 30, "HISS": 30}, "Huang_Rhys_factor": {"HSE06": 39.0, "DD-r²SCAN": 42.0, "HISS": 44.0}}], "electron_capture": {"reaction": "In_Hf–v_O(+2) + e⁻ → In_Hf–v_O(+1)", "centre": "attractive", "energy_released_eV": {"HSE06": 5.49, "DD-r²SCAN": 5.88, "HISS": 5.85}, "barrier_on_the_curves_eV": {"HSE06": "over 2.5", "DD-r²SCAN": "over 2.5", "HISS": "over 2.5"}, "Marcus's_barrier_eV": {"HSE06": "over 2.5", "DD-r²SCAN": "over 2.5", "HISS": "over 2.5"}, "emitted_light_eV": {"HSE06": 4.12, "DD-r²SCAN": 4.43, "HISS": 4.33}, "its_width_at_0_K_eV": {"HSE06": 0.57, "DD-r²SCAN": 0.57, "HISS": 0.58}, "doubts_on_the_cross_section": "In HSE06 the capture releases over three times its relaxation energy, where one vibration gives far too little, and other routes usually take over. An attractive centre often captures much faster through its hydrogen-like states.", "direct_multiphonon_cross_section_at_300_K_cm²": {"HSE06": "under 1e-24", "DD-r²SCAN": "under 1e-24", "HISS": "under 1e-24"}, "in_HSE06": {"coupling_eV_per_u½Å": 0.011, "coupling_taken_at": "In_Hf–v_O(+2)", "Sommerfeld_factor_at_300_K": 21.0}}, "hole_capture": {"reaction": "In_Hf–v_O(+1) + h⁺ → In_Hf–v_O(+2)", "centre": "repulsive", "energy_released_eV": {"HSE06": 0.23, "DD-r²SCAN": 0.7, "HISS": 0.73}, "barrier_rests_on_an_extended_curve_in": "HSE06, DD-r²SCAN and HISS", "barrier_on_the_curves_eV": {"HSE06": 0.19, "DD-r²SCAN": 0.06, "HISS": 0.09}, "Marcus's_barrier_eV": {"HSE06": 0.21, "DD-r²SCAN": 0.07, "HISS": 0.09}, "absorbed_light_that_frees_the_carrier_eV": {"HSE06": 1.6, "DD-r²SCAN": 2.15, "HISS": 2.25}, "direct_multiphonon_cross_section_at_300_K_cm²": {"HSE06": 6.6e-20, "DD-r²SCAN": 1.5e-17, "HISS": 4.9e-18}, "its_range_among_the_hybrids_in_decades": 2.4, "in_HSE06": {"coupling_eV_per_u½Å": 0.047, "coupling_taken_at": "In_Hf–v_O(+2)", "Sommerfeld_factor_at_300_K": 0.0014, "coefficient_at_300_K_cm³_per_s": 4.4e-13, "cross_section_cm²": {"150 K": 1.8e-22, "450 K": 9.7e-19}, "its_activation_energy_near_300_K_eV": 0.19}}, "agreement_between_methods": {"the_level_lies": {"in the gap's lower half": "HSE06, DD-r²SCAN and HISS"}, "the_lower_barrier_on_the_curves_is": {"the hole's": "HSE06, DD-r²SCAN and HISS"}, "the_electron's_capture_is": {"inverted": "HSE06, DD-r²SCAN and HISS"}, "the_hole's_capture_is": {"not inverted": "HSE06, DD-r²SCAN and HISS"}, "range_of_λ_among_the_hybrids_as_percent_of_its_mean": 15}, "atoms_in_HSE06": {"orbital_that_takes_the_carrier": "By Löwdin's projections at x = 0.5 and one k-point, which can make like atoms differ, it has 58% on O6 (mostly p), 12% on O11 (mostly p) and 6% on O2 (mostly p), and 6% on the half of the atoms that is furthest from the defect.", "shortest_distances_between_a_vacancy's_neighbours_Å": ["Hf–In 3.57 → 3.54 (3.31 in the perfect crystal)", "Hf–Hf 3.78 → 3.79 (3.41 in the perfect crystal)", "Hf–In 4.26 → 4.25 (3.91 in the perfect crystal)"], "columns": "atom | place at x = 0, in Å from the defect's middle | move to x = 1, in Å | moments at x = 0 and 1, in μB | Bader charges likewise", "nearest_atoms": ["In1 | 0.97 0.52 0.14 | -0.08 0.07 0.01 | 0.01 0.00 | 2.00 1.99", "O1 | 1.45 -0.93 1.55 | -0.02 0.03 -0.01 | 0.00 0.00 | -1.37 -1.37", "O2 | -0.08 1.22 -1.56 | 0.04 -0.08 -0.15 | 0.06 0.00 | -1.31 -1.34", "O3 | -2.90 -0.95 -0.92 | -0.01 -0.01 0.00 | 0.00 0.00 | -1.42 -1.43", "O4 | 2.41 1.72 -0.90 | -0.01 0.00 0.00 | 0.00 0.00 | -1.39 -1.39", "O5 | 1.88 -1.03 -1.09 | -0.02 0.01 0.01 | 0.00 0.00 | -1.38 -1.38", "O6 | -0.61 1.78 0.99 | 0.14 0.20 -0.08 | 0.73 0.00 | -0.87 -1.34", "O7 | 1.90 1.66 1.80 | 0.05 0.00 0.02 | 0.00 0.00 | -1.39 -1.39", "Hf1 | -2.26 -2.21 0.67 | -0.01 0.00 0.00 | 0.00 0.00 | 2.74 2.73", "Hf2 | -1.73 0.23 -2.17 | 0.00 -0.01 -0.02 | 0.00 0.00 | 2.75 2.74", "O8 | -1.33 -1.24 2.27 | 0.00 0.00 0.00 | 0.00 0.00 | -1.37 -1.38", "O9 | -0.41 -3.01 0.76 | -0.01 0.00 0.00 | 0.00 0.00 | -1.37 -1.37", "O10 | -0.53 -1.32 -2.69 | -0.03 -0.05 0.00 | 0.00 0.00 | -1.37 -1.37", "Hf3 | 0.36 2.75 2.79 | -0.05 -0.07 -0.05 | 0.00 0.00 | 2.77 2.77", "O11 | -0.87 1.25 3.41 | -0.01 -0.01 0.10 | 0.13 0.00 | -1.29 -1.35", "Hf4 | -2.23 3.19 0.56 | 0.12 -0.05 0.01 | 0.01 0.00 | 2.77 2.77", "O12 | -0.93 4.54 -0.18 | -0.03 0.10 0.02 | 0.01 0.00 | -1.35 -1.36", "Hf5 | -0.10 0.54 5.35 | -0.01 0.01 0.01 | 0.01 0.00 | 2.78 2.78", "O13 | -3.30 4.21 -1.07 | 0.01 -0.02 -0.01 | 0.00 0.00 | -1.41 -1.41", "O14 | -3.73 4.27 1.53 | 0.02 -0.01 0.00 | 0.00 0.00 | -1.39 -1.41"]}, "curves_in_HSE06": {"columns": "x | Q in u½Å | the cell's energy in eV above its own minimum, of In_Hf–v_O(+2) | of In_Hf–v_O(+1). Brackets mark a point that the curve leaves out, as one charge's electrons are changing their state there or before it, and a dash one that wasn't obtained.", "points": ["-1.69 | -5.40 | 2.595 | 7.063", "-1.24 | -3.95 | 1.397 | 5.056", "-0.81 | -2.59 | 0.602 | 3.409", "-0.41 | -1.30 | 0.150 | 2.101", "0.00 | 0.00 | 0.000 | 1.081", "0.25 | 0.80 | 0.053 | 0.614", "0.50 | 1.59 | 0.203 | 0.275", "0.75 | 2.39 | (0.395) | 0.069", "1.00 | 3.19 | (0.449) | 0.000", "1.36 | 4.32 | (0.576) | 0.142", "1.73 | 5.53 | (1.004) | 0.600", "2.12 | 6.76 | (1.767) | 1.396", "2.53 | 8.08 | (2.925) | 2.592"]}, "repeats": {"HSE06_in_96_sites_at_one_k_point": {"note": "A relaxation energy is a rough one, from an extended curve.", "level_above_valence_band_eV": 0.26, "distance_u½Å": 3.17, "relaxation_energies_eV": [1.15, 1.36], "barriers_eV": {"electron": "over 2.5"}}, "HSE06_in_288_sites_at_one_k_point": {"note": "A relaxation energy is a rough one, from an extended curve.", "level_above_valence_band_eV": 0.25, "distance_u½Å": 3.28, "relaxation_energies_eV": [1.12, 1.37], "barriers_eV": {"electron": "over 2.5"}, "cross_sections_at_300_K_cm²": {"electron": "under 1e-24", "hole": 6.5e-20}}}, "host_crystal": {"primitive_cell_Å": ["5.1136 0.0000 -0.0068", "0.0000 5.1816 0.0000", "-0.8647 0.0000 5.2237"], "supercell_matrix": [[-1, 2, -1], [1, 2, 1], [2, -1, -1]], "nearest_image_Å": 12.4, "means_over_directions_in_r²SCAN": {"optical_permittivity": 4.55, "static_permittivity": 17.6, "mean_longitudinal_optical_phonon_meV": 83}, "masses_of_one_band_and_valley_in_HSE06": {"electron": {"density_of_states": 1.6, "harmonic_mean": 1.3}, "hole": {"density_of_states": 3.1, "harmonic_mean": 2.7}}}, "notes_on_the_results": {"notes_with_values_in_HSE06_unless_they_name_another_method": ["In r²SCAN a carrier spread over the cell on relaxing, so there are no values.", "With no defect, this host traps two holes in HSE06 as an O–O bond, and this level is little deeper than that, if at all. "]}, "run_times": ["HSE06 relaxation and search for lower electronic states in our DFT code, 3 runs (143 atoms): 27 to 37 s each on one H200.", "HSE06 in our DFT code: both charges' relaxations, the points of both curves, and the searches for lower electronic states, 3 runs (95 to 287 atoms): 147 to 970 s each on one H200.", "HSE06 relaxation of the perfect supercell, and band edges in the primitive cell, in our DFT code, 3 runs (96 to 288 atoms): 12 to 42 s each on one H200.", "HSE06 electron–phonon couplings with the band edges in our DFT code, 2 runs (143 to 287 atoms): 122 to 529 s each on one H200.", "DD-r²SCAN in our DFT code: both charges' relaxations, the points of both curves, and the searches for lower electronic states (143 atoms): 350 s on one H200.", "DD-r²SCAN relaxation of the perfect supercell, and band edges in the primitive cell, in our DFT code (144 atoms): 17 s on one H200.", "HISS in our DFT code: both charges' relaxations, the points of both curves, and the searches for lower electronic states (143 atoms): 337 s on one H200.", "HISS relaxation of the perfect supercell, and band edges in the primitive cell, in our DFT code (144 atoms): 49 s on one H200.", "r²SCAN in our DFT code: both charges' relaxations, the points of both curves, and the searches for lower electronic states (143 atoms): 842 s on 32 vCPUs (AMD EPYC).", "r²SCAN relaxation of the perfect supercell, and band edges in the primitive cell, in our DFT code (144 atoms): 20 s on 32 vCPUs (AMD EPYC)."]}